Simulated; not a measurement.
{"formula": "Cu2HgGeTe2Se2", "space_group": "C2", "property": "Seebeck coefficient against doping and temperature", "of": {"carriers": "holes"}, "method": {"name": "Boltzmann equation at a constant relaxation time, on r²SCAN's bands with spin–orbit coupling and without rVV10", "program": "The DFT code and BoltzTraP2 26.3.1", "known_error": "In our tests on six undoped semimetals at 300 K, it had the wrong sign in four, and missed the measured coefficients by 9 to 177 μV/K. In later tests with the DFT code on ScAs and WSi₂, whose bands overlap by over 1 eV, it had the right signs, and missed their small coefficients by up to 7 μV/K. In our tests on 18 doped crystals with gaps under 1 eV in r²SCAN, it missed 76 measured coefficients by 24 μV/K in the median, and nine in ten by under 100."}, "notes": ["BoltzTraP2 interpolated the bands from 577 k-points that symmetry leaves distinct, and misses further points near the edges by about 3 meV.", "Each mass is that of one parabolic band with as many holes and the same conductivity or Seebeck coefficient. Those are of the holes alone, and count the undoped crystal's own among them.", "The values without an axis are for grains of all orientations side by side. In so low a symmetry the axes are the conductivity's principal ones, which are found anew at each doping and temperature.", "While one sign of carrier conducts, the coefficient depends on how the relaxation time changes with energy, and not on its length. The second set of values has scattering in proportion to the density of states, which in doped crystals missed measurements by more, nearly always falling short, and sometimes had the wrong sign. Among undoped semimetals it had the measured sign in CoSi, NbP, NbAs, TaAs and ScAs, but on r²SCAN's bands not in Fe₂VAl.", "Doping only moves the Fermi level in the static crystal's bands, which is crude at 10²¹ per cm³. Phonon drag and polarons are left out, and whether the crystal can be so doped or so heated isn't calculated.", "The remaining notes are on the crystal's structure and ground state.", "r²SCAN+rVV10 puts Cu's and Ag's filled d levels too high, so such a compound's gap is typically 0.6 to 1.1 eV too narrow, and can close."], "caution": "Some of these results are doubtful; see the notes after them.", "values": {"net_doping_per_cm3": [1e+18, 1e+19, 1e+20, 1e+21], "seebeck_coefficient_microvolt_per_K": {"300 K": [-51, 18, 96, 47], "600 K": [-64, -39, 124, 90], "900 K": [-61, -49, 76, 123]}, "seebeck_coefficient_with_scattering_by_density_of_states_microvolt_per_K": {"300 K": [-91, -80, 29, 8], "600 K": [-94, -95, -40, 16], "900 K": [-88, -89, -83, 14]}, "seebeck_coefficient_by_axis_microvolt_per_K": {"best conducting": {"300 K": [-8, 74, 87, 39], "600 K": [-50, -4, 131, 77], "900 K": [-65, -53, 104, 108]}, "second": {"300 K": [-68, 4, 100, 48], "600 K": [-73, -48, 125, 93], "900 K": [-66, -45, 74, 126]}, "third": {"300 K": [-87, -59, 111, 56], "600 K": [-73, -73, 110, 105], "900 K": [-50, -48, 41, 140]}}, "conductivity_over_relaxation_time_1e18_per_ohm_m_s": {"300 K": [1.5, 1.5, 4.7, 35], "600 K": [3.9, 3.7, 5.1, 35], "900 K": [7.2, 7.0, 7.0, 33]}, "conductivity_over_relaxation_time_by_axis_1e18_per_ohm_m_s": {"best conducting": {"300 K": [1.7, 1.9, 6.9, 41], "600 K": [4.2, 4.0, 6.8, 40], "900 K": [7.6, 7.4, 8.1, 37]}, "second": {"300 K": [1.6, 1.4, 4.6, 37], "600 K": [4.1, 3.9, 5.1, 36], "900 K": [7.5, 7.3, 7.3, 35]}, "third": {"300 K": [1.3, 1.1, 2.6, 28], "600 K": [3.5, 3.2, 3.4, 28], "900 K": [6.5, 6.3, 5.7, 27]}}, "undoped_seebeck_coefficient_microvolt_per_K": {"300 K": -59, "600 K": -67, "900 K": -62}, "undoped_seebeck_coefficient_with_scattering_by_density_of_states_microvolt_per_K": {"300 K": -91, "600 K": -93, "900 K": -88}, "undoped_seebeck_coefficient_by_axis_microvolt_per_K": {"best conducting": {"300 K": -23, "600 K": -55, "900 K": -67}, "second": {"300 K": -75, "600 K": -75, "900 K": -68}, "third": {"300 K": -84, "600 K": -72, "900 K": -50}}, "undoped_conductivity_over_relaxation_time_1e18_per_ohm_m_s": {"300 K": 1.6, "600 K": 3.9, "900 K": 7.2}, "undoped_conductivity_over_relaxation_time_by_axis_1e18_per_ohm_m_s": {"best conducting": {"300 K": 1.7, "600 K": 4.2, "900 K": 7.7}, "second": {"300 K": 1.6, "600 K": 4.2, "900 K": 7.6}, "third": {"300 K": 1.4, "600 K": 3.5, "900 K": 6.5}}, "undoped_carriers_of_each_sign_per_cm3": {"300 K": 7.2e+18, "600 K": 2.1e+19, "900 K": 4.6e+19}, "fermi_level_below_the_valence_band_top_eV": {"300 K": [0.01, 0.03, 0.12, 0.36], "600 K": [-0.01, 0.01, 0.1, 0.34], "900 K": [-0.03, -0.02, 0.06, 0.31]}, "conductivity_mass_in_electron_masses": {"300 K": [0.44, 0.47, 0.6, 0.8], "600 K": [0.59, 0.59, 0.65, 0.82], "900 K": [0.69, 0.69, 0.72, 0.86]}, "seebeck_mass_in_electron_masses": {"300 K": [0.52, 0.56, 0.77, 1.6], "600 K": [0.78, 0.79, 0.91, 1.6], "900 K": [1.0, 1.0, 1.1, 1.6]}, "highest_power_factor_over_relaxation_time_1e10_W_per_m_K2_s": {"300 K": 7.7, "600 K": 28, "900 K": 50}, "doping_at_that_power_factor_per_cm3": {"300 K": 1e+21, "600 K": 1e+21, "900 K": 1e+21}, "seebeck_coefficient_at_that_power_factor_microvolt_per_K": {"300 K": 47, "600 K": 90, "900 K": 123}, "with_a_coefficient_of_at_least_100_microvolt_per_K": {"highest_power_factor_over_relaxation_time_1e10_W_per_m_K2_s": {"300 K": 4.1, "600 K": 25}, "doping_at_that_power_factor_per_cm3": {"300 K": 8e+19, "600 K": 7e+20}, "seebeck_coefficient_at_that_power_factor_microvolt_per_K": {"300 K": 101, "600 K": 101}}, "overlap_of_these_bands_eV": 0.04}, "structure": {"cell": {"a": 12.838, "b": 5.965, "c": 5.95, "beta": 116.75}, "sites": [["Cu", "4c", 0.2498, 0, 0.2773], ["Hg", "2a", 0, 0.5035, 0], ["Ge", "2b", 0, 0.0315, 0.5], ["Te", "4c", 0.1416, 0.7773, 0.8699], ["Se", "4c", 0.134, 0.2424, 0.3976]], "relaxed_in": "r²SCAN+rVV10", "starting_structure": "a calculated one from the Open Quantum Materials Database"}, "ground_state": {"method": "r²SCAN+rVV10", "program": "dft", "energy_above_hull_meV_per_atom": 20, "magnetic_order": "none"}, "notes_on_the_results": {"notes": ["The undoped crystal's own electrons and holes change the coefficient by 10 μV/K or more up to 10¹⁹ per cm³ at 300 K, up to 10²⁰ at 600 K and up to 10²⁰ at 900 K, and the second set's often at heavier doping and lower temperature too. Those values, of which some even have their sign reversed, hang on the overlap, and on giving electrons and holes the same relaxation time. r²SCAN can close a real gap. HSE06 gives these bands a gap of 0.34 eV.", "The bands have an overlap of 0.04 eV, against a gap or overlap of under 0.05 eV without spin–orbit coupling. A narrow gap or an overlap can change much with the method, and these results with it.", "Within 0.3 eV of their top, the valence bands have maxima at a point near k = (0.08, 0, −0.04) (2 valleys, in one spin–orbit branch) and at a point near k = (0.06, 0, −0.01) (2 valleys, in one spin–orbit branch, 0.20 eV lower). Here k is in the reciprocal axes of the conventional cell. Valleys with a barrier of under 15 meV between them count as one. Where the coupling parts the spins, a valley that is named for a point may lie beside it.", "If the real crystal has a gap, even HSE06 may leave it too narrow or closed, since the structure was relaxed without one, which can move the bonds that set it.", "The undoped values hang on the overlap, and the coefficient above all on the assumption that electrons and holes have the same relaxation time.", "The highest power factor is sought among the dopings of 10¹⁷ to 10²¹ per cm³ that give the coefficient the carriers' own sign, and leave the Fermi level within 0.5 eV of the overlap. At 300, 600 and 900 K it is still rising at one of those limits. At 300 and 600 K its coefficient is under 100 μV/K in size, so the carriers' own conduction of heat would leave a poor thermoelectric."]}, "run_times": {"this_property": ["r²SCAN single point (8 atoms, 48 k-points): 11 s on 4 vCPUs (AMD EPYC).", "r²SCAN single point (8 atoms, 432 k-points): 17 s on 16 vCPUs (AMD EPYC).", "r²SCAN single point with band energies (8 atoms, 216 k-points, bands at 282 k-points): 35 s on 16 vCPUs (AMD EPYC).", "r²SCAN single point with band energies, 2 runs (8 atoms, 216 k-points): 27 s (bands at 5 k-points) and 29 s (bands at 15 k-points) on 4 vCPUs (AMD EPYC).", "r²SCAN+SOC single point with band energies, 4 runs (8 atoms, 245 k-points): from 58 s (bands at 58 k-points) to 2.0 min (bands at 251 k-points) on 16 vCPUs (AMD EPYC), summing to 5.9 min.", "BoltzTraP2, band interpolation and Boltzmann transport (8 atoms, 12 bands, 577 irreducible k-points): 24 s on 4 vCPUs (AMD EPYC).", "BoltzTraP2, band interpolation and search for valleys (8 atoms, 12 bands, 577 irreducible k-points): 21 s on 4 vCPUs (AMD EPYC).", "Together these used 1.9 vCPU-hours."]}}